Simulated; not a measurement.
{"formula": "Cs3As", "space_group": "P6_3cm", "property": "relaxed structure and ground state", "method": {"name": "optB86b-vdW", "program": "VASP 6.6.1", "in_general": "The crystal is relaxed with density functional theory in VASP, a plane-wave PAW code, using optB86b-vdW, a nonlocal van der Waals functional, with spin. DFT starts from a learned potential's guess (PET-MAD or PET-OMat) where that lies near the starting structure, and from the starting structure too where the guess goes far. A few collinear magnetic orders are tried wherever a moment survives, and the relaxation keeps the starting symmetry unless such an order lowers it. All this is at 0 K, for perfectly ordered crystals, without zero-point energy, spin–orbit coupling or a Hubbard U. VASP gives the energies, forces and stresses, and our own optimiser moves the atoms and the cell, with the stress corrected for the finite cutoff."}, "values": {"volume_Å3_per_atom": 45.55, "density_g_per_cm3": 4.32, "formation_energy_eV_per_atom": -0.384, "band_gap_eV": 0.07, "least_direct_gap_eV": 0.09, "magnetic_order": "none"}, "structure": {"cell": {"a": 10.662, "c": 11.104}, "sites": [["Cs", "2a", 0, 0, 0], ["Cs", "4b", "1/3", "2/3", 0.1503], ["Cs", "6c", 0.2871, 0, 0.253], ["Cs", "6c", 0.3728, 0, 0.9225], ["As", "6c", 0.3266, 0, 0.5867]], "relaxed_in": "optB86b-vdW", "starting_structure": "a measured one from the Crystallography Open Database", "before_relaxation": {"space_group": "P6_3cm", "cell": {"a": 10.783, "c": 11.147}, "sites": [["Cs", "2a", 0, 0, 0], ["Cs", "4b", "1/3", "2/3", 0.1258], ["Cs", "6c", 0.2957, 0, 0.2427], ["Cs", "6c", 0.3669, 0, 0.9112], ["As", "6c", 0.3284, 0, 0.5773]]}}, "measured": ["Measured at an unlisted temperature: a = 10.783 Å and c = 11.147 Å (Hirt and Deiseroth, Zeitschrift für Kristallographie - New Crystal Structures 218, 6, 2003; COD 8100296). The relaxed volume is 2.6% smaller. In the measured cell, the relaxed fractional coordinates put every atom within 0.15 Å of its measured place."], "notes_on_the_results": {"notes": ["Relaxed Cs₃As: space group P6_3cm, 24 atoms in the primitive cell, 45.55 Å³ per atom, 4.32 g/cm³", "Neighbours: Cs1 has 3 As at 3.61 Å [CsAs₃, with angles of 113°]. Cs2 has 3 As at 3.66 Å [CsAs₃, with angles of 116°]. Cs3 has 3 As (1 at 3.73 and 2 at 3.77 Å) and 1 Cs at 3.78 Å [CsAs₃, with angles of 106 and 122°; 1 more As at 4.51 Å]. Cs4 has 4 As (1 at 3.69, 1 at 3.76 and 2 at 4.17 Å) and 5 Cs (1 at 3.78, 3 at 4.07 and 1 at 4.09 Å) [CsAs₄ tetrahedron, uneven bonds, angles 93 to 127°]. As has 10 Cs at 3.61 to 4.17 Å.", "Formation energy: −0.384 eV per atom, from bcc Cs (space group Im-3m) and grey As (space group R-3m).", "Magnetism: no moments survive from a start with parallel spins.", "Band gap (optB86b-vdW): 0.07 eV, indirect, from a point near k = (0, 0, 0.4) to Γ. At their nearest, the two edges' k-points lie 0.23 Å⁻¹ apart. The least direct gap is 0.09 eV, at Γ. Here k is in the reciprocal axes of the conventional cell."]}, "run_times": {"this_calculation": ["VASP, optB86b-vdW single point (24 atoms, 2×2×2 k-mesh, spin-polarised, light settings): 3.1 min on 32 vCPUs (AMD EPYC).", "The learned potential PET-OMat, finite-difference Hessian to precondition DFT's relaxation, 2 runs (24 atoms): 9 to 11 s each on 4 vCPUs (AMD EPYC).", "VASP, optB86b-vdW relaxation, 2 runs (24 atoms, 6 steps): 12 min (3×3×3 k-mesh) and 20 min (4×4×4 k-mesh) on 32 vCPUs (AMD EPYC).", "VASP, optB86b-vdW single point with band energies (24 atoms, 4×4×4 k-mesh, bands at 59 k-points): 13 min on 32 vCPUs (AMD EPYC).", "Together these used 25 vCPU-hours."]}}